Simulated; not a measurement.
{"material": "Fm-3m YB₁₂(100) on Fm-3m HoS(100)", "family": "joints between two conductors", "design": {"substrate": "HoS", "film": "YB12", "fit": 1}, "method": "One abrupt interface between two stoichiometric slabs in vacuum, at 0 K, with the film strained to the substrate. Indices are on the axes of each space group's standard setting. Each crystal was relaxed beforehand in r²SCAN+rVV10 in VASP. The learned potential PET-MAD ranked its faces and endings, and with D3 chose the arrangement, and but for magnetic metals and some other magnets set the film's thinning and inner displacements and each slab's far face, which DFT holds as they are. r²SCAN+rVV10 in our DFT code (PAW, 480 eV, dipole correction) relaxed up to 6 Å on each side of the interface, and the same atoms of each slab alone, for up to three pairs of endings. The values are those of the pair with the highest work of separation less the cost of its two cuts, which is the potential's less what the bare slabs gain in DFT.", "check_against_measurements": {"summary": "The works were compared with published values for 30 pairs. The 6 pairs of solid elements, whose values rest on estimated surface energies, were 0.27 J/m² off (root mean square), but the 24 of a metal on a carbide, nitride or boride, mostly measured as liquid drops and then raised by 28% (the median by which the solid metals' calculated surface energies exceed their liquids' measured surface tensions), were 1.3 J/m² too high on average, and their differences hardly beat predicting none (1.15 against 1.26 J/m²). The work functions of 41 faces, nearly all of elements, were 0.31 eV off, and 0.11 eV too low on average. Works between other compounds, and the distance, are unchecked. About a fifth of the library was added after this comparison: most of its magnets, ordered alloys and semimetals, every crystal of over 24 atoms, and those with Pr, Nd or a noble gas.", "properties": {"work of separation": {"bar": "missed, with an error in a change of 1.18 J/m², against a bar of 0.45 and 1.44 for predicting no change", "least_change_taken_as_resolved": "1.45 J/m²"}, "contact potential": {"bar": "missed, with an error in a change of 0.41 eV, against a bar of 0.30 and 0.82 for predicting no change", "least_change_taken_as_resolved": "0.45 eV"}}}, "warnings": ["The 4f electrons of Ho are held in the core, as for a trivalent atom, by pslibrary's PAW files with an added f projector that was set by agreement with VASP.", "Nothing tests how far the two crystals would react in time, or whether this interface could be grown. Other faces, endings or oxygen contents can give very different values."], "caution": "Some of these results are doubtful; see the notes after them.", "substrate": {"formula": "HoS", "space_group": "Fm-3m", "lattice_lengths_A": [5.457, 5.457, 5.457], "face": "(100)", "cells_in_the_ending": 1, "outer_planes_before_relaxing": "HoS, HoS at 2.7 Å", "on_the_relaxed_bare_face": "each element's outermost atom lies at a depth of 0.0 Å for S and 0.4 Å for Ho", "bare_work_function_eV": 2.41}, "film": {"formula": "YB12", "space_group": "Fm-3m", "lattice_lengths_A": [7.488, 7.488, 7.488], "face": "(100)", "cells_in_the_ending": 1, "outer_planes_before_relaxing": "B₄, B₄ at 1.2 Å, YB₄ at 2.5 Å", "on_the_relaxed_bare_face": "each element's outermost atom lies at a depth of 0.0 Å for B and 2.5 Å for Y", "note": "The lattice lengths are the unstrained crystal's, and the bare levels the strained film's.", "bare_work_function_eV": 5.35}, "fit": "1 cell of YB₁₂(100) on 2 of HoS(100), with [01-1] along [001], in 29.8 Å² and 59 atoms; the film is strained by +3.1% and +3.1% in the plane and −1.5% along its normal", "values": {"work_of_separation_J_per_m2": 2.36, "shortest_distance_across_A": 2.54, "contact_potential_eV": 2.94}, "standard_errors": {}, "definitions": {"work_of_separation_J_per_m2": "The energy to part the interface into two relaxed slabs, with the film still strained.", "shortest_distance_across_A": "The shortest distance between an atom of the substrate and one of the film.", "contact_potential_eV": "The film's work function less the substrate's, on the bare faces that join."}, "search": ["the learned potential PET-MAD, with D3's dispersion, relaxed 32 placings of 2 pairs of endings, and has a work of separation of 2.60 J/m² for this one", "HoS ends, before relaxing and in one cell of its face, in HoS, HoS at 2.7 Å", "YB₁₂ ends, before relaxing and in one cell of its face, in B₄, B₄ at 1.2 Å, YB₄ at 2.5 Å", "the potential has no spin, and was given Y in place of Ho"], "other_endings": ["in the same DFT with YB₁₂ ending in YB₄, B₄ at 1.3 Å, B₄ at 2.5 Å, which ranks 0.83 J/m² behind: contact potential +1.25 eV and work of separation 1.51 J/m², with a bare work function of 3.65 eV for YB₁₂ and B–Ho nearest across (its joined cell's furthest atom, of B, moved 0.31 Å)"], "bonding": "shortest distance across 2.54 Å (B–Ho, the film's atom first); contacts within 1.17 times their covalent radii and 0.7 Å of both atoms' shortest: B–Ho 36.9 per nm² at 2.54–3.07 Å", "structure": {"cell_A": [[3.859, 3.859, 0.0], [-3.859, 3.859, 0.0], [0.0, 0.0, 38.4]], "symbols": "Ho S Ho S Ho S Ho S Ho S Ho S Ho S Ho S Ho S Ho S Y B B B B B B B B B B B B Y B B B B B B B B B B B B Y B B B B B B B B B B B B", "substrate_atoms": 20, "positions_from_the_learned_potential_A": [[-0.0, 0.0, 7.75], [1.93, 1.93, 7.44], [-1.93, 5.79, 10.31], [-0.0, 0.0, 10.38], [0.0, 0.0, 13.1], [1.93, 1.93, 13.1], [1.93, 1.93, 15.88], [3.85, 3.86, 15.87], [3.81, 3.86, 19.94], [1.92, 1.92, 18.57], [-0.0, 3.86, 7.75], [-1.93, 1.93, 7.44], [1.93, 5.79, 10.31], [-0.0, 3.86, 10.38], [0.0, 3.86, 13.1], [1.93, 5.79, 13.1], [1.93, 5.79, 15.88], [-0.0, 3.86, 15.93], [-0.0, 3.86, 19.09], [1.92, 5.8, 18.57], [0.04, 3.85, 30.96], [-1.3, 1.36, 30.95], [-2.45, 2.5, 30.94], [-1.32, 6.35, 30.94], [-2.46, 5.21, 30.96], [-2.48, 3.86, 29.9], [2.57, 3.86, 29.9], [0.05, 6.37, 29.91], [0.05, 1.33, 29.9], [-1.25, 3.85, 28.63], [1.34, 3.85, 28.63], [0.04, 5.15, 28.63], [0.05, 2.56, 28.63], [-3.81, 3.85, 27.45], [-1.27, 5.17, 27.41], [1.36, 2.54, 27.41], [-1.27, 2.54, 27.41], [1.36, 5.17, 27.41], [1.34, 3.85, 26.19], [-1.25, 3.85, 26.18], [0.05, 2.55, 26.18], [0.05, 5.16, 26.19], [2.63, 3.86, 24.98], [-2.54, 3.85, 24.97], [0.05, 1.31, 24.98], [0.04, 6.4, 24.98], [0.05, 3.86, 23.83], [-1.25, 1.32, 23.72], [-2.52, 2.53, 23.73], [-1.25, 6.39, 23.72], [-2.52, 5.18, 23.72], [-2.37, 3.86, 22.54], [2.47, 3.85, 22.53], [0.05, 6.63, 22.36], [0.05, 1.08, 22.36], [-0.9, 3.86, 21.5], [0.99, 3.85, 21.49], [0.04, 5.25, 21.39], [0.04, 2.46, 21.39]], "relaxed_positions_A": [[-0.0, 0.0, 7.75], [1.93, 1.93, 7.44], [-1.93, 5.79, 10.31], [-0.0, 0.0, 10.38], [0.0, 0.0, 13.1], [1.93, 1.93, 13.1], [1.92, 1.93, 15.93], [3.85, 3.86, 15.85], [3.75, 3.86, 19.99], [1.9, 1.91, 18.54], [-0.0, 3.86, 7.75], [-1.93, 1.93, 7.44], [1.93, 5.79, 10.31], [-0.0, 3.86, 10.38], [0.0, 3.86, 13.1], [1.93, 5.79, 13.1], [1.92, 5.79, 15.93], [-0.01, 3.86, 15.88], [-0.01, 3.86, 19.07], [1.9, 5.81, 18.54], [0.06, 3.85, 30.97], [-1.29, 1.36, 30.95], [-2.43, 2.5, 30.94], [-1.3, 6.35, 30.94], [-2.45, 5.21, 30.96], [-2.47, 3.86, 29.9], [2.58, 3.86, 29.91], [0.06, 6.37, 29.91], [0.06, 1.33, 29.9], [-1.24, 3.86, 28.63], [1.36, 3.86, 28.63], [0.06, 5.15, 28.63], [0.06, 2.56, 28.63], [-3.8, 3.86, 27.45], [-1.26, 5.17, 27.41], [1.38, 2.54, 27.41], [-1.26, 2.54, 27.41], [1.38, 5.18, 27.41], [1.36, 3.86, 26.19], [-1.24, 3.86, 26.19], [0.06, 2.56, 26.19], [0.06, 5.16, 26.19], [2.64, 3.86, 24.99], [-2.52, 3.86, 24.98], [0.06, 1.32, 24.97], [0.06, 6.4, 24.98], [0.06, 3.86, 23.79], [-1.24, 1.31, 23.73], [-2.51, 2.53, 23.73], [-1.24, 6.4, 23.73], [-2.5, 5.18, 23.73], [-2.35, 3.86, 22.54], [2.47, 3.86, 22.53], [0.06, 6.61, 22.37], [0.06, 1.1, 22.37], [-0.91, 3.86, 21.45], [1.04, 3.86, 21.43], [0.05, 5.25, 21.33], [0.05, 2.46, 21.33]], "largest_force_eV_per_A": 0.072}, "notes_on_the_results": {"known_limit": "Where our DFT code holds a lanthanide's 4f shell in the core, it uses pslibrary's PAW files with an added f projector. That projector was set by agreement with VASP, so a repeat in VASP isn't wholly independent. ", "warnings": ["The joined cell has rearranged, moving an atom of Ho in HoS by 1.4 Å, and another search could end elsewhere."]}, "run_times": ["structure search with the learned potential PET-MAD and D3 (59 atoms): 109 s on 16 vCPUs (AMD EPYC).", "r²SCAN+rVV10 relaxation of a slab in our DFT code, 5 runs (20 to 59 atoms): 48 to 117 s each on 16 vCPUs (AMD EPYC, Intel Xeon).", "r²SCAN+rVV10 single point of a slab in our DFT code, 5 runs (20 to 59 atoms): 20 to 76 s each on 16 vCPUs (AMD EPYC)."]}